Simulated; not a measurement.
{"formula": "LaYS2", "space_group": "R-3m", "property": "plasma frequency and Fermi velocity", "method": {"name": "r²SCAN", "program": "The DFT code and BoltzTraP2 26.3.1", "known_error": "In our tests on 28 metals, its plasma frequencies missed the measured ones by 13% in the median and were mostly too high, most of all in the magnets Fe and FeSn, at 1.7 and 2.6 times the measured."}, "notes": ["BoltzTraP2 interpolated the bands from 663 irreducible k-points. The sums over the Fermi surface are at 300 K, without spin–orbit coupling. The plasma frequency is Drude's, unscreened. All electrons are taken to have one mean free path λ, which isn't calculated. Correlations that make electrons heavier are left out."], "values": {"plasma_frequency_eV": 5.49, "rms_fermi_velocity_1e5_m_per_s": 7.53, "resistivity_times_mean_free_path_1e-16_ohm_m2": 13.0, "lowest_plasma_frequency_eV": 5.46, "highest_plasma_frequency_eV": 5.55, "resistivity_times_mean_free_path_along_best_axis_1e-16_ohm_m2": 12.4, "resistivity_times_mean_free_path_along_worst_axis_1e-16_ohm_m2": 13.3}, "structure": {"cell": {"a": 3.994, "c": 20.166}, "sites": [["La", "3a", 0, 0, 0], ["Y", "3b", 0, 0, 0.5], ["S", "6c", 0, 0, 0.2428]], "relaxed_in": "r²SCAN", "starting_structure": "a calculated one from the Alexandria database"}, "ground_state": {"method": "r²SCAN", "program": "dft", "energy_above_hull_meV_per_atom": 0, "magnetic_order": "none"}, "notes_on_the_results": {"notes": ["The plasma frequency is 5.46 eV in the ab plane and 5.55 along c, with a root mean square of 5.49. On their own k-mesh, these sums have 0.47 states per eV and atom at the Fermi level.", "The resistivity times λ is 13.3 × 10⁻¹⁶ Ω m² in the ab plane and 12.4 along c, with a harmonic mean of 13.0."]}, "run_times": {"this_property": ["r²SCAN single point with band energies, 4 runs (4 atoms, 500 k-points): from 10 s (bands at 98 k-points) to 27 s (bands at 320 k-points) on 4 vCPUs (AMD EPYC), summing to 61 s.", "r²SCAN single point with band energies (4 atoms, 500 k-points, bands at 663 k-points): 7 s on 16 vCPUs (AMD EPYC).", "BoltzTraP2, band interpolation and Boltzmann transport, 3 runs (4 atoms, 3 bands): from 10 s (663 irreducible k-points) to 11 s (266 irreducible k-points) on 4 vCPUs (AMD EPYC), summing to 32 s.", "Together these used 8.1 vCPU-minutes."]}}